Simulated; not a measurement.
{"step": "HfF* + H* → Hf* + HF*", "face": "HfN(100)", "about": "Part of a network of reactions for the thermal atomic layer deposition of HfN on itself. The slab was cut from the crystal at rev-vdW-DF2's lattice (a = 4.529 Å), and is 6.9 Å thick, with its lowest 50% of atoms held and Hf and N outermost. In rev-vdW-DF2 it had the lowest surface energy of 6 endings with the film's own formula, of 6 low-index faces that aren't polar, each in its smallest cell. In rev-vdW-DF2's tests of this slab with Cl, CO and an adatom, a finer k-mesh than the energies' moved an energy of adsorption by up to 0.02 eV (1.1%), a wider cell (where the site was the same) by 0.01 eV (0.6%), and more held layers by 0.07 eV (3.0%), where the percentages are of those energies' mean size. Its low work function can bring the program's warning of density in the vacuum, but 7.5 Å more vacuum moved the energies of NH₃, NH₂ and Br by at most 0.001 eV (0.1% of their binding). Vibrations are taken on a rigid slab, so by the reduced mass the stretch of a bond to one of its N, other than H's, can be a quarter or more too low.", "method": "Plane-wave PAW DFT in our DFT code. rev-vdW-DF2 made the structures and vibrations, from starts that learned potentials proposed, and r²SCAN+rVV10, optB88-vdW and RPBE are single points on those structures. optB88-vdW is close kin to rev-vdW-DF2, so their agreement shows little, and RPBE has no dispersion, so it binds large fragments too weakly. A star marks what is adsorbed. Each fragment is alone in its cell on a clean face, where a film that grows is crowded and rough. Energies are electronic, with no zero-point energy unless they say so. The slab is Hf40N40, with its lowest 40 atoms held, in a cell of 1.03 nm² by 25 Å, with a dipole correction. Its k-mesh is 2×2 shifted for structures and 3×3 for energies, which are extrapolated from a Gaussian smearing of 0.2 eV. Each energy had a search for lower electronic states. rev-vdW-DF2's also tested for a magnet, and the other methods have spin only where it found one. Wavenumbers are with the slab held still, so by the reduced mass the stretch of a bond to one of its atoms is too low, by up to about half where that atom is much the lighter. Reactants and products are each at their lowest found, and apart, from runs that aren't among those timed here. Atoms count as bonded within 1.22 times the sum of their covalent radii plus 0.1 Å, and hollows of different stacking aren't told apart.", "search": "The learned potential PET-MAD began 18 scans and 40 guesses with the bonds half made, and refined the lowest, which it also tried at 24 other places. Another learned potential climbed from 32 copies of the lowest tops. DFT tried 2 of the lowest paths, and a lower one may exist. Moves between sites and conformers are taken to be faster than the step. One calculator jumped between all these structures, which is the likely cause of any warning on its trajectory's energy.", "known_errors": ["Against 15 barriers of small molecules on Ru, Rh, Ir and NiAl, derived from measurements (three are those of functionals that match molecular beams, one of them RPBE), the mean absolute error was 0.41 eV (46% of the mean size) in rev-vdW-DF2, 0.50 (55%) in r²SCAN+rVV10, 0.35 (39%) in optB88-vdW and 0.16 (18%) in RPBE. On average rev-vdW-DF2 put the 7 from the gas 0.56 eV (77%) too low, the 5 splittings on the surface 0.29 eV (31%) too low and the 3 recombinations 0.28 eV (22%) too high. In rev-vdW-DF2, 29 differences between them of over 0.2 eV (0.87 on average) were 58% off, and 86% had the right sign. So rev-vdW-DF2 missed our pass mark (0.2 eV and 25%, with differences under 50% off and 85% right in sign). RPBE met it. Trends between faces are barely tested. No measured case had a halogen, a precursor or a large ligand, or was on Mo or a silicide.", "In all 26 whole reactions that were checked against tabulated enthalpies (of metal halides, carbonyls and RuO₄), all four methods put the way from the gaseous precursor to the film too far uphill, by a mean 1.6 to 1.9 eV a molecule (47% to 57% of the mean size). Their spread doesn't show this error, and how it's shared among the steps is unknown.", "A random 162 steps were searched again on PET-MAD alone, about three times as hard and from another seed. In rev-vdW-DF2 its top was over 0.1 eV lower (about 14% of a typical barrier) in 24, and that much higher in 11. Only 10 of the lower ones were converged saddles that lead to the products, and those were at most 0.5 eV lower.", "As a test of the program alone, VASP made r²SCAN+rVV10 single points on the same structures for 1099 steps of smaller fragments without spin. Its barriers differed from our DFT code's by a mean 0.004 eV (0.6% of their mean size), and by at most 0.03."], "outcome": "On the lowest proposed path DFT couldn't converge this step's saddle, so the barrier is only an estimate, which may be too high or too low. The top is no stationary point: DFT relaxed it with its reacting coordinates held where PET-MAD's path was highest, and with springs on any other bond within the adsorbate that was about to part. ", "in_rev-vdW-DF2": {"apart": {"HfF*": "Hf to 4 Hf and 1 N", "H*": "H to 1 Hf", "Hf*": "Hf to 4 Hf and 1 N"}, "at_the_top": {"bonds_to_the_slab_Å": {"Hf1–N(s)": [2.06], "Hf1–Hf(s)": [2.97, 3.05, 3.13, 3.2], "F2–Hf(s)": [2.27]}, "own_bonds_Å": {"F2–H3": 1.15}, "bader_charge_e": -0.19, "bader_charges_e": {"Hf1": 0.33, "F2": -0.74, "H3": 0.22}, "work_function_eV": {"clean": 2.87, "with_it": 3.12}, "d_band_centre_of_the_bonded_atoms_when_clean_eV": 1.44, "moment_of_the_cell_μB": 0.37, "largest_move_of_a_slab_atom_Å": 0.15, "wavenumbers_cm-1": "867i 61 72 138 150 153 371 633 900"}}, "notes": ["HF* has no energy, as it relaxed to F* + H*."], "doubts": ["Some of these results are doubtful; see the notes after them."], "notes_on_the_results": {"doubts": ["No minimum was found for HF on this face, so the barrier leaves out the products. With HF as a gas they lie 3.37 eV above the reactants in rev-vdW-DF2, and 0.69 eV above this top, so freeing it takes at least that much more.", "The minimum just before the top, with the reactants side by side, lies 0.37 eV below them apart, so the barrier from there is that much higher."]}, "run_times": ["a search for a fragment's poses with the learned potential PET-MAD (82 atoms): 136 s on 16 vCPUs (Intel Xeon).", "a search for a step's saddles with the learned potential PET-MAD (83 atoms): 1,998 s on 16 vCPUs (Intel Xeon).", "rev-vdW-DF2 search for a saddle and its ends in our DFT code, with the learned potential PET-MAD choosing the steps, 2 runs (83 atoms): 2,543 to 8,736 s each on 16 vCPUs (AMD EPYC, Intel Xeon).", "rev-vdW-DF2 relaxation of a slab in our DFT code (80 atoms): 41 s on 16 vCPUs (AMD EPYC).", "rev-vdW-DF2 single point on a slab in our DFT code, with a search for lower electronic states, 3 runs (80 to 83 atoms): 50 to 1,155 s each on 16 vCPUs (AMD EPYC, Intel Xeon).", "r²SCAN+rVV10 single point on a slab in our DFT code, with a search for lower electronic states, 2 runs (80 to 83 atoms): 185 to 1,543 s each on 16 vCPUs (AMD EPYC).", "optB88-vdW single point on a slab in our DFT code, with a search for lower electronic states, 2 runs (80 to 83 atoms): 68 to 884 s each on 16 vCPUs (AMD EPYC).", "RPBE single point on a slab in our DFT code, with a search for lower electronic states, 2 runs (80 to 83 atoms): 60 to 406 s each on 16 vCPUs (AMD EPYC).", "searches for saddles and their ends with a learned potential, and not DFT (83 atoms): 23 s on one shared H100.", "rev-vdW-DF2 force constants of an adsorbate by finite differences in our DFT code (83 atoms): 1,161 s on 16 vCPUs (Intel Xeon)."]}